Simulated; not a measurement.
{"formula": "MgGeN2", "space_group": "Pna2_1", "property": "core-level shift in X-ray photoemission", "of": {"line": "N 1s", "reference": "TiN, in space group 225"}, "method": {"name": "r²SCAN without spin–orbit coupling, with a core electron taken out of one atom in a supercell of 64 atoms, and the valence electrons relaxed (ΔSCF). Our own script subtracts the reference crystal's result", "program": "VASP 6.6.1, with our DFT code and pydefect 0.10.1 for a charged supercell's images", "known_error": "In our tests on 31 lines of mostly covalent crystals with a gap and no oxygen or halogen, it missed the measured shifts by 0.3 eV on average, usually too high, and by about 0.9 in diamond, AlN and ZnS, while in ionic oxides most shifts were about 1 eV too high."}, "notes": ["The hole leaves the supercell charged. The screening part includes a correction of +0.49 eV for its periodic images, with the electrons' permittivity of 4.5 to 4.7 that our DFT code gives in r²SCAN.", "Counted from the valence band's top, as the known error's measurements of such crystals are too, a shift tells as much of that top as of the atom's charge. Counted from the Fermi level, as most spectra are, the line would lie higher by up to that top's real distance from the conduction band. The top is r²SCAN's, whose error differs between kinds of state, so a small shift between two crystals with unlike tops may be the functional's.", "The sites of N are numbered as the structure lists them, and a value without a site is the mean over its atoms.", "A positive shift is a higher binding energy than the reference's. The initial-state part is from the level's depth in the ground state, and the screening part is positive where the hole is screened less well than in the reference. Satellites, vibrations and surfaces are left out.", "The level's depth is from the crystal's own cell, and the screening part from two runs of the supercell with the same settings, with the hole and without. There the hole's atom is a species of its own, and the others may have softer PAW files.", "The reference was calculated at its measured structure.", "The remaining notes are on the crystal's structure and ground state.", "The gap in r²SCAN is typically 20 to 30% too narrow, by our tests."], "values": {"binding_energy_from_the_valence_band_top_eV": 395.18, "binding_energy_shift_eV": -1.99, "initial_state_part_eV": -3.14, "screening_part_eV": 1.16, "binding_energy_from_the_valence_band_top_by_site_eV": {"N1": 395.15, "N2": 395.22}, "binding_energy_shift_by_site_eV": {"N1": -2.02, "N2": -1.95}, "initial_state_part_by_site_eV": {"N1": -3.21, "N2": -3.07}, "screening_part_by_site_eV": {"N1": 1.19, "N2": 1.12}, "counted_from": "the valence band's top", "reference_counted_from": "the Fermi level"}, "structure": {"cell": {"a": 5.497, "b": 6.606, "c": 5.171}, "sites": [["Mg", "4a", 0.0849, 0.1234, 0], ["Ge", "4a", 0.0736, 0.6258, 0.0078], ["N", "4a", 0.0598, 0.6066, 0.3673], ["N", "4a", 0.1006, 0.1439, 0.406]], "relaxed_in": "r²SCAN", "starting_structure": "a calculated one from the Materials Project"}, "ground_state": {"method": "r²SCAN", "program": "our DFT code", "energy_above_hull_meV_per_atom": 0, "magnetic_order": "none"}, "notes_on_the_results": {"notes": ["The remaining notes are on the crystal's structure and ground state.", "An estimate puts this formula's other structure higher. It rests on a stored DFT result in our DFT code's r²SCAN+rVV10, shifted by a fit to the scale of our DFT code's r²SCAN. Only the shift depends on a structure that a learned potential relaxed."]}, "run_times": {"this_property": ["Our DFT code, r²SCAN DFPT permittivity and Born charges with their ground state (16 atoms, 54 k-points, 54-point k-mesh for the density and further k-points of its own for the field's response): 29 s on 16 vCPUs (Intel Xeon).", "pydefect, image-charge correction: 1 s on 4 vCPUs (AMD EPYC).", "Its runs, timed or not, include those on its reference."]}}